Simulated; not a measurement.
{"formula": "Li2CaHfF8", "space_group": "I-4", "property": "effective masses", "method": {"name": "r²SCAN without spin–orbit coupling or phonons, as the bare bands' conductivity masses, averaged over each edge's carriers at 300 K", "program": "The DFT code and BoltzTraP2 26.3.1"}, "notes": ["A carrier's mass is the harmonic mean over directions.", "The distance to the next band is the least at one k-point, among the states within 0.1 eV of the edge.", "A density-of-states mass gives the effective density of states at 300 K, and can lie under the conductivity mass where a band isn't parabolic.", "Values are capped at 50 mₑ. A heavier mass is only rough, and the interpolation's noise can make it far too light.", "Coordinates of k are in the reciprocal axes of the conventional cell.", "The remaining notes are on the crystal's structure and ground state.", "The gap of a halide in r²SCAN is typically 25 to 35% too narrow, by our tests."], "caution": "Some of these results are doubtful; see the notes after them.", "structure": {"cell": {"a": 5.089, "c": 10.495}, "sites": [["Li", "2a", 0, 0, 0], ["Li", "2c", 0, 0.5, 0.25], ["Ca", "2b", 0, 0, 0.5], ["Hf", "2d", 0, 0.5, 0.75], ["F", "8g", 0.1468, 0.2874, 0.9112], ["F", "8g", 0.1843, 0.7856, 0.3203]], "relaxed_in": "r²SCAN", "starting_structure": "a measured one from the Crystallography Open Database"}, "values": {"electron_mass_mₑ": "over 50", "electron_masses_by_direction_mₑ": {"in the ab plane": 35, "along c": "over 50"}, "electron_density_of_states_mass_mₑ": 28, "effective_density_of_conduction_states_at_300_K_per_cm3": 3.8e+21, "conduction_bottom_at": "zone-boundary point k = (0.5, 0.5, 0)", "distance_to_the_next_conduction_band_eV": 0.91, "hole_mass_mₑ": 9.7, "hole_masses_by_direction_mₑ": {"in the ab plane": 21, "along c": 4.7}, "hole_density_of_states_mass_mₑ": 20, "effective_density_of_valence_states_at_300_K_per_cm3": 2.3e+21, "valence_top_at": "near k = (0.1, 0.2, 1)", "distance_to_the_next_valence_band_eV": 0.0}, "ground_state": {"method": "r²SCAN", "program": "dft", "energy_above_hull_meV_per_atom": 0, "magnetic_order": "none"}, "notes_on_the_results": {"notes": ["Electrons, whose edge lies at the zone-boundary point k = (0.5, 0.5, 0): 35.0 mₑ in the ab plane and 580 along c, with a harmonic mean of 51. Their density-of-states mass, with all bands and valleys, is 28.2 mₑ. At the edge's own wavevector, the next band lies 1.03 eV higher. Among the states within 0.1 eV of the edge, that vertical distance falls to about 0.91 eV."], "on_the_method": {"known_error": "We have no test on bands as narrow as its electrons' and holes', whose masses depend strongly on the functional, and whose real carriers often hop as small polarons."}}, "run_times": {"this_property": ["r²SCAN single point with band energies, 2 runs (12 atoms, 75 k-points): 8 s (bands at 1 k-point) and 10 s (bands at 67 k-points) on 4 vCPUs (AMD EPYC).", "r²SCAN single point with band energies, 3 runs (12 atoms, 75 k-points): from 16 s (bands at 320 k-points) to 21 s (bands at 296 k-points) on 16 vCPUs (AMD EPYC), summing to 55 s.", "BoltzTraP2, band interpolation and Boltzmann transport (12 atoms, 7 bands, 323 irreducible k-points): 6 s on 4 vCPUs (Intel Xeon).", "Together these used 16 vCPU-minutes."]}}